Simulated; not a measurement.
{"formula": "C14H10Br2Cu2N4", "space_group": "P2_1/c", "property": "spin–orbit splittings at the band edges", "method": {"name": "r²SCAN with spin–orbit coupling", "program": "dft", "known_error": "In our tests on 11 semiconductors with no atom heavier than tellurium, r²SCAN's split-off energies were typically 5% under the measured ones (in Carrier and Wei, arXiv:cond-mat/0403409), while its gaps are usually too narrow, and its spin splittings have had only one test against measurement (Sakano et al., arXiv:1205.3005)."}, "notes": ["The bands, and so the gap, were made self-consistent with spin–orbit coupling, with no atom moved.", "The crystal has an inversion, which with time reversal keeps every level twofold, so no band's spins are split.", "Coordinates of k are in the reciprocal axes of the conventional cell.", "The remaining notes are on the crystal's structure and ground state.", "r²SCAN binds monovalent Cu in halides too weakly against divalent Cu and the metal, by 0.3 to 0.5 eV for each Cu atom in our tests against measurement. So it makes the real CuCl, CuBr and CuI unstable, and halides with less Cu too stable.", "r²SCAN+rVV10 puts Cu's and Ag's filled d levels too high, so such a compound's gap is typically 0.6 to 1.1 eV too narrow, and can close."], "values": {"r²SCAN_gap_without_the_coupling_eV": 0.87, "r²SCAN_gap_with_the_coupling_eV": 0.86, "valence_top_at": "zone-boundary point k = (0.5, 0, 0)", "conduction_bottom_at": "near k = (0.47, 0, −0.44)", "valence_spin_splitting_meV": 0, "valence_spin_splitting_coefficient_α_eV_Å": 0, "conduction_spin_splitting_meV": 0, "conduction_spin_splitting_coefficient_α_eV_Å": 0}, "structure": {"cell": {"a": 7.016, "b": 17.847, "c": 6.548, "beta": 117.28}, "sites": [["Cu", "4e", 0.1579, 0.2337, 0.052], ["C", "4e", 0.0613, 0.5968, 0.6789], ["C", "4e", 0.1309, 0.6447, 0.0898], ["C", "4e", 0.1833, 0.5516, 0.8646], ["C", "4e", 0.2275, 0.577, 0.0834], ["C", "4e", 0.3666, 0.5379, 0.2961], ["C", "4e", 0.3892, 0.0401, 0.7979], ["C", "4e", 0.48, 0.5777, 0.5017], ["N", "4e", -0.022, 0.6627, 0.6962], ["N", "4e", 0.0087, 0.6851, 0.9054], ["H", "4e", 0.0272, 0.5816, 0.505], ["H", "4e", 0.1488, 0.6683, 0.2503], ["H", "4e", 0.2503, 0.4998, 0.8392], ["H", "4e", 0.302, 0.0723, 0.6421], ["H", "4e", 0.473, 0.6384, 0.5051], ["Br", "4e", 0.3941, 0.1902, 0.4345]], "relaxed_in": "r²SCAN+rVV10", "starting_structure": "a measured one from the Crystallography Open Database"}, "ground_state": {"method": "r²SCAN+rVV10", "program": "dft", "energy_above_hull_meV_per_atom": 285, "magnetic_order": "none"}, "notes_on_the_results": {"notes": ["Without the coupling, neither edge is a threefold level that lies clear of the other bands, so no split-off energy is given.", "The remaining notes are on the crystal's structure and ground state.", "Its volume ends 6% smaller than in the measured structure from which it began. The calculation leaves out thermal and zero-point expansion."]}, "run_times": {"this_property": ["r²SCAN single point, 2 runs (64 atoms): 11 s (16 k-points) and 30 s (72 k-points) on 16 vCPUs (AMD EPYC).", "r²SCAN single point with band energies, 2 runs (64 atoms, 48 k-points): 28 s (bands at 28 k-points) and 54 s (bands at 80 k-points) on 16 vCPUs (AMD EPYC).", "r²SCAN+SOC single point with band energies (64 atoms, 24 k-points, with a search for the band edges over many further k-points): 47 s on 16 vCPUs (AMD EPYC).", "Together these used 45 vCPU-minutes."]}}